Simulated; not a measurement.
{"formula": "LaSc3(BO3)4", "space_group": "C2/c", "property": "spontaneous polarisation and its reversal", "method": {"name": "the symmetry of the structure as r²SCAN relaxed it, within 0.03 Å", "program": "dft", "known_error": "A shallow polar well can be lost in this method, as that of SbSI, a real ferroelectric, was in our tests."}, "notes": ["The remaining notes are on the crystal's structure and ground state.", "The gap in r²SCAN is typically 20 to 30% too narrow, by our tests."], "structure": {"cell": {"a": 7.732, "b": 9.886, "c": 12.071, "beta": 105.32}, "sites": [["La", "4e", 0, 0.0372, 0.25], ["Sc", "4e", 0, 0.575, 0.25], ["Sc", "8f", 0.0487, 0.2509, 0.5258], ["B", "8f", 0.2014, 0.3056, 0.2258], ["B", "8f", 0.246, 0.025, 0.0002], ["O", "8f", 0.0684, 0.24, 0.1468], ["O", "8f", 0.0994, 0.0922, 0.9334], ["O", "8f", 0.11, 0.4063, 0.9313], ["O", "8f", 0.1634, 0.2717, 0.7061], ["O", "8f", 0.2025, 0.4428, 0.2417], ["O", "8f", 0.245, 0.1145, 0.4935]], "relaxed_in": "r²SCAN", "starting_structure": "a measured one from the Crystallography Open Database"}, "values": {"spontaneous_polarisation_μC_per_cm2": 0}, "ground_state": {"method": "r²SCAN", "program": "dft", "energy_above_hull_meV_per_atom": 0, "magnetic_order": "none"}, "notes_on_the_results": {"notes": ["The polar starting structure relaxes into one that isn't polar, and so has nothing to reverse.", "The remaining notes are on the crystal's structure and ground state.", "The crystal's relaxation began in space group Cc with 40 atoms in the primitive cell, and ended within 0.03 Å of the higher symmetry of space group C2/c."]}}